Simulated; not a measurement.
{"formula": "Hg(ClO3)(OH)", "space_group": "Pbcm", "property": "relaxed structure and formation energy", "method": {"name": "r²SCAN+rVV10", "program": "dft", "known_error": "On molecular and organic crystals with hydrogen in our tests, none with a Hubbard U, it put 14 formation energies 0.1 eV per atom below their measured enthalpies, and made volumes 5% too small, on average. Its competing phases and elements may have used one too. Put on one zero, their energies agreed within 0.13 meV per atom in nine of ten, but about one magnetic run in fifty ended in another state."}, "notes": ["A learned potential took the relaxation's first steps, and DFT finished it. No distortion of lower symmetry was looked for, except any that an order of spins or orbitals brings, so the crystal may be unstable against one.", "The values with spin–orbit coupling rest on a further run, with no atom moved. All the others leave it out.", "The hull is built from a list of measured and predicted phases of these elements, in the same method. Most of those were relaxed by a learned potential and then loosely by DFT, which in a few left the potential's cell as it was.", "A label such as O1 counts that element's sites, in the structure's order.", "Our list of phases has no other structure of this formula, so none was compared.", "The gap in r²SCAN+rVV10 is typically 20 to 30% too narrow, by our tests."], "values": {"formation_energy_eV_per_atom": -0.378, "energy_above_hull_meV_per_atom": 131, "cohesive_energy_eV_per_atom": 2.63, "band_gap_eV": 3.22, "gap_is_direct": false, "least_direct_gap_eV": 3.32, "density_g_per_cm3": 5.33, "volume_Å3_per_atom": 13.41, "magnetic_order": "none", "formation_energy_with_spin_orbit_eV_per_atom": -0.374, "band_gap_with_spin_orbit_eV": 3.2, "least_direct_gap_with_spin_orbit_eV": 3.31, "dimensions_of_bonding": 1, "is_polar": false, "nearest_neighbours_Å": {"H–O": 0.99, "Cl–O": 1.49, "Hg–O": 2.06}, "neighbours": {"Hg": "6 O (2 at 2.06, 2 at 2.72 and 2 at 2.78 Å, the nearest two 176° apart) [2 more O at 2.89 Å]", "H": "1 O at 0.99 Å, facing 1 O at 1.71 Å (O–H···O 166°)", "Cl": "3 O (2 at 1.49 and 1 at 1.52 Å)", "O1": "1 H at 0.99 Å and 2 Hg at 2.06 Å (Hg–O–Hg 121°)", "O2": "1 Cl at 1.52 Å", "O3": "1 Cl at 1.49 Å and 2 Hg at 2.72 and 2.78 Å"}, "shortest_distances_of_other_pairs_Å": {"Hg–Hg": 3.58}, "lowest_mixture_of_other_formulas": [{"formula": "O2", "space_group": "C2/m", "share_of_atoms": 0.429, "formation_energy_eV_per_atom": -0.068, "structure_is_from": "the Materials Project"}, {"formula": "H2O", "space_group": "R-3", "share_of_atoms": 0.214, "formation_energy_eV_per_atom": -1.067, "structure_is_from": "the Materials Project"}, {"formula": "Hg3OCl4", "space_group": "P2_13", "share_of_atoms": 0.191, "formation_energy_eV_per_atom": -0.759, "structure_is_from": "the Materials Project"}, {"formula": "Hg3O2Cl2", "space_group": "P2_1/c", "share_of_atoms": 0.167, "formation_energy_eV_per_atom": -0.641, "structure_is_from": "the Materials Project"}], "energy_above_that_mixture_meV_per_atom": 131}, "measured": ["Measured at 170 K: a = 4.638 Å, b = 11.406 Å and c = 7.197 Å (Göbbels and Wickleder, Acta Crystallographica E, 2004; COD 2203316). The relaxed volume is 1.4% smaller. In the measured cell, the relaxed fractional coordinates put every atom but H within 0.05 Å of its measured place, and every H within 0.10 Å. A measured place of H is often rough, above all where it was found with X-rays, which hardly see H and put it too near the atom that it is bonded to.", "Measured: volume 13.60 Å³/atom (170 K, diffraction)."], "structure": {"cell": {"a": 4.641, "b": 11.287, "c": 7.166}, "sites": [["Hg", "4c", 0.0648, 0.25, 0], ["H", "4d", 0.0403, 0.5884, 0.25], ["Cl", "4d", 0.4965, 0.4412, 0.25], ["O", "4d", 0.0801, 0.1605, 0.25], ["O", "4d", 0.1701, 0.4468, 0.25], ["O", "8e", 0.4278, 0.6299, 0.5817]], "relaxed_in": "r²SCAN+rVV10", "before_relaxation": {"source": "a measured one from the Crystallography Open Database", "space_group": "Pbcm", "cell": {"a": 4.638, "b": 11.406, "c": 7.197}, "sites": [["Hg", "4c", 0.0653, 0.25, 0], ["H", "4d", 0.036, 0.597, 0.25], ["Cl", "4d", 0.4968, 0.4389, 0.25], ["O", "4d", 0.0736, 0.1638, 0.25], ["O", "4d", 0.174, 0.4461, 0.25], ["O", "8e", 0.4308, 0.6318, 0.5831]]}}, "notes_on_the_results": {"notes": ["Through its 6 O, Hg shares edges with 2 Hg, and corners with 2 Hg (Hg–O–Hg 121°) and 4 Cl. Through its 3 O, Cl shares corners with 4 Hg.", "The strongest bonds, judged by their lengths, form chains and separate ClO₃ groups, and the shortest contact between those is H–O at 1.71 Å. Between atoms other than H it is O–O at 2.68 Å.", "The formation energy is relative to solid Hg, H₂ molecules, Cl₂ molecules and O₂ molecules.", "No moments survive from a start with parallel spins.", "The band gap is indirect, from a point near k = (0.2, 0, 0.39) to Γ. The least direct gap lies at Γ. Here k is in the reciprocal axes of the conventional cell."]}, "run_times": {"relaxation_and_ground_state": ["r²SCAN+rVV10 single point (28 atoms, 30 k-points, spin-polarised): 13 s on 16 vCPUs (AMD EPYC).", "r²SCAN+rVV10 single point (28 atoms, 24 k-points): 13 s on 4 vCPUs (AMD EPYC).", "r²SCAN+rVV10 relaxation, 2 runs (28 atoms): 16 s (96 k-points, 2 steps) and 29 s (30 k-points, 13 steps) on 16 vCPUs (AMD EPYC).", "r²SCAN+rVV10 single point with band energies, 3 runs (28 atoms, 30 k-points): from 8 s (bands at 14 k-points) to 13 s (bands at 67 k-points) on 16 vCPUs (AMD EPYC), summing to 29 s.", "r²SCAN+rVV10+SOC single point with band energies (28 atoms, 24 k-points, bands at 15 k-points): 24 s on 16 vCPUs (AMD EPYC).", "Together these used 30 vCPU-minutes."]}}